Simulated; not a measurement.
{"formula": "Ti5Ta2Mo5", "space_group": "C2/m", "property": "plasma frequency and Fermi velocity", "method": {"name": "r²SCAN", "program": "The DFT code and BoltzTraP2 26.3.1", "known_error": "In our tests on 28 metals, its plasma frequencies missed the measured ones by 13% in the median and were mostly too high, most of all in the magnets Fe and FeSn, at 1.7 and 2.6 times the measured."}, "notes": ["BoltzTraP2 interpolated the bands from 5994 irreducible k-points. The sums over the Fermi surface are at 300 K, without spin–orbit coupling. The plasma frequency is Drude's, unscreened. All electrons are taken to have one mean free path λ, which isn't calculated. Correlations that make electrons heavier are left out."], "values": {"plasma_frequency_eV": 3.96, "rms_fermi_velocity_1e5_m_per_s": 2.78, "resistivity_times_mean_free_path_1e-16_ohm_m2": 9.65, "lowest_plasma_frequency_eV": 2.94, "highest_plasma_frequency_eV": 5.13, "resistivity_times_mean_free_path_along_best_axis_1e-16_ohm_m2": 5.91, "resistivity_times_mean_free_path_along_worst_axis_1e-16_ohm_m2": 15.9}, "structure": {"cell": {"a": 13.27, "b": 3.183, "c": 10.293, "beta": 115.31}, "sites": [["Ti", "2a", 0, 0, 0], ["Ti", "4i", 0.0857, 0, 0.7513], ["Ti", "4i", 0.1587, 0, 0.5093], ["Ta", "4i", 0.4055, 0, 0.7474], ["Mo", "2d", 0, 0.5, 0.5], ["Mo", "4i", 0.2486, 0, 0.2419], ["Mo", "4i", 0.3284, 0, 0.9962]], "relaxed_in": "r²SCAN", "starting_structure": "a calculated one from the Alexandria database"}, "ground_state": {"method": "r²SCAN", "program": "dft", "energy_above_hull_meV_per_atom": 78, "magnetic_order": "none"}, "notes_on_the_results": {"notes": ["The plasma frequency is 5.13 eV along b, 3.46 at 6° from c and 2.94 at 6° from the normal to the bc plane, with a root mean square of 3.96. On their own k-mesh, these sums have 1.27 states per eV and atom at the Fermi level.", "The resistivity times λ is 5.91 × 10⁻¹⁶ Ω m² along b, 12.7 at 10° from c and 15.9 at 10° from the normal to the bc plane, with a harmonic mean of 9.65."]}, "run_times": {"this_property": ["r²SCAN single point with band energies, 15 runs (12 atoms, 240 k-points): from 11 s (bands at 111 k-points) to 58 s (bands at 999 k-points) on 16 vCPUs, summing to 7.9 min.", "BoltzTraP2, band interpolation and Boltzmann transport, 4 runs (12 atoms): from 5 s (13 bands, 111 irreducible k-points) to 28 s (14 bands, 2,169 irreducible k-points) on 4 vCPUs (AMD EPYC), summing to 44 s.", "BoltzTraP2, band interpolation and Boltzmann transport (12 atoms, 14 bands, 5,994 irreducible k-points): 1.9 min on 32 vCPUs (AMD EPYC).", "Together these used 3.2 vCPU-hours."]}}